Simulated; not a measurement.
{"formula": "TlBa2LaCu2O7", "space_group": "Pmm2", "property": "relaxed structure and formation energy", "method": {"name": "r²SCAN+U (U = 3 eV on Cu)", "program": "dft", "known_error": "On oxides, oxysalts and halides of mono- and divalent Cu in our tests, each left out of the fit of its elements' energies, it missed measured formation enthalpies by 0.02 eV per atom on average. Its competing phases and elements may have used any of our builds. Put on one zero, their energies agreed within 0.13 meV per atom in nine of ten, but about one magnetic run in fifty ended in another state."}, "notes": ["A learned potential took the relaxation's first steps, and DFT finished it. No distortion of lower symmetry was looked for, except any that an order of spins or orbitals brings, so the crystal may be unstable against one.", "The values with spin–orbit coupling rest on a further run, with no atom moved and the spins started along c. All the others leave it out.", "The hull is built from a list of measured and predicted phases of these elements, in the same method. Most of those were relaxed by a learned potential and then loosely by DFT, which in a few left the potential's cell as it was.", "The energies of the metals with a U, and of O₂, F₂ and Cl₂, each have a shift that is fitted to measured formation enthalpies.", "A label such as O1 counts that element's sites, in the structure's order.", "Our list of phases has no other structure of this formula, so none was compared.", "The relaxed crystal is itself among the listed phases, one from the Materials Project.", "Its gap is called direct or indirect in the zone of the magnetic cell, which is twice as large as the crystal's primitive cell and folds its bands.", "In our tests on ten oxides and oxychlorides of divalent Cu, the gap in r²SCAN with a U missed measured ones by 0.4 eV on average, and was from 1.0 too narrow to 0.4 too wide.", "r²SCAN+U can choose the wrong magnetic order, or give one to a crystal that really has none.", "Where Cu is beyond divalent, the gap and the moments can be false: r²SCAN with a U gave both to LaCuO₃, whose films are paramagnetic metals (Wang et al., arXiv:2504.07369, 2025)."], "caution": "Some of these results are doubtful; see the notes after them.", "values": {"formation_energy_eV_per_atom": -2.112, "energy_above_hull_meV_per_atom": 0, "band_gap_eV": 1.05, "gap_is_direct": false, "least_direct_gap_eV": 1.13, "density_g_per_cm3": 7.3, "volume_Å3_per_atom": 15.0, "magnetic_order": "antiferromagnetic", "kind_of_order_is_decided_in_this_method": true, "net_moment_μB_per_formula_unit": 0.0, "formation_energy_with_spin_orbit_eV_per_atom": -2.107, "band_gap_with_spin_orbit_eV": 1.04, "dimensions_of_bonding": 3, "is_polar": true, "nearest_neighbours_Å": {"Cu–O": 1.97, "Tl–O": 2.11, "La–O": 2.52, "Ba–O": 2.62}, "neighbours": {"Tl": "4 O (2 at 2.11 and 2 at 2.33 Å) [TlO₄, with angles of 95, 115 and 163°]", "Ba": "9 O at 2.62 to 2.93 Å", "La": "8 O at 2.52 Å [LaO₈ cube]", "Cu": "5 O (2 at 1.97, 2 at 1.98 and 1 at 2.44 Å) [CuO₅ square pyramid]", "O1": "2 Tl at 2.33 Å (115° apart) and 2 Ba at 2.62 Å", "O2": "1 Tl at 2.11 Å, 1 Cu at 2.44 Å (Tl–O–Cu 170°) and 4 Ba (2 at 2.77 and 2 at 2.87 Å)", "O3 and O4": "2 Cu at 1.97 to 1.98 Å (168° apart), 2 La at 2.52 Å and 2 Ba at 2.91 to 2.93 Å"}, "shortest_distances_of_other_pairs_Å": {"La–Cu": 3.3, "Ba–Cu": 3.39, "Cu–Cu": 3.57, "Tl–Ba": 3.67, "Ba–La": 3.73, "Tl–Tl": 3.92, "Ba–Ba": 3.92, "La–La": 3.92}, "lowest_mixture_of_other_formulas": [{"formula": "BaCuO2", "space_group": "Cmcm", "share_of_atoms": 0.462, "formation_energy_eV_per_atom": -1.914, "structure_is_from": "the Materials Project"}, {"formula": "Tl2BaO4", "space_group": "Pnma", "share_of_atoms": 0.269, "formation_energy_eV_per_atom": -1.528, "structure_is_from": "the Materials Project"}, {"formula": "La2CuO4", "space_group": "I4/mmm", "share_of_atoms": 0.269, "formation_energy_eV_per_atom": -2.946, "structure_is_from": "the Materials Project"}], "energy_above_that_mixture_meV_per_atom": -24}, "structure": {"cell": {"a": 3.916, "b": 12.624, "c": 3.944}, "sites": [["Tl", "1a", 0, 0, 0], ["Ba", "2h", 0.5, 0.2043, 0.4399], ["La", "1d", 0.5, 0.5, 0.4404], ["Cu", "2g", 0, 0.3588, 0.9398], ["O", "1c", 0.5, 0, 0.3187], ["O", "2g", 0, 0.1652, 0.9215], ["O", "2g", 0, 0.3749, 0.4397], ["O", "2h", 0.5, 0.3757, 0.9414]], "relaxed_in": "r²SCAN+U (U = 3 eV on Cu)", "before_relaxation": {"source": "a calculated one from the Materials Project", "space_group": "Pmm2", "cell": {"a": 3.946, "b": 12.854, "c": 3.975}, "sites": [["Tl", "1a", 0, 0, 0], ["Ba", "2h", 0.5, 0.204, 0.4343], ["La", "1d", 0.5, 0.5, 0.4306], ["Cu", "2g", 0, 0.3598, 0.9306], ["O", "1c", 0.5, 0, 0.316], ["O", "2g", 0, 0.1657, 0.9211], ["O", "2g", 0, 0.3767, 0.4306], ["O", "2h", 0.5, 0.3775, 0.932]]}}, "notes_on_the_results": {"notes": ["Through its 4 O, Tl shares edges with 4 Ba, and corners with 2 Tl (Tl–O–Tl 115°), 4 Ba and 2 Cu. Through its 9 O, Ba shares faces with 4 Ba, 1 La and 4 Cu, edges with 2 Tl, and corners with 2 Tl, 5 Ba and 4 La. Through its 8 O, La shares faces with 2 Ba, edges with 4 La and 8 Cu, and corners with 8 Ba. Through its 5 O, Cu shares faces with 4 Ba, edges with 4 La, and corners with 1 Tl and 4 Cu (Cu–O–Cu 168°).", "The formation energy is relative to hcp Tl, bcc Ba, double hcp La, Cu's fitted energy and O₂'s fitted energy.", "Occupations of the d shells' natural orbitals, out of 1 for each spin, with U = 3 eV on Cu: Cu, majority 1.00 × 3, 0.98, 0.97 and minority 1.00 × 3, 0.97, 0.44.", "The electrons with a U may settle in several states, and this is the lowest that a search found in this cell."]}, "run_times": {"relaxation_and_ground_state": ["r²SCAN+U single point, 10 runs: from 20 s (13 atoms, 96 k-points, light settings) to 40 s (13 atoms, 50 k-points, spin-polarised) on 4 vCPUs (Intel Xeon), summing to 4.8 min.", "r²SCAN+U single point, 17 runs (spin-polarised): from 14 s (26 atoms, 48 k-points, light settings) to 72 s (13 atoms, 480 k-points) on 16 vCPUs (Intel Xeon), summing to 7.3 min.", "r²SCAN+U search for the lowest filling of the orbitals, 3 runs (spin-polarised, light settings): from 21 s to 42 s (both of those: 13 atoms, 12 k-points) on 4 vCPUs (Intel Xeon), summing to 94 s.", "r²SCAN+U relaxation, 3 runs (spin-polarised): from 27 s (26 atoms, 32 k-points, 5 steps) to 56 s (13 atoms, 196 k-points, 7 steps) on 16 vCPUs (Intel Xeon), summing to 2.2 min.", "r²SCAN+U single point with band energies, 3 runs (26 atoms, spin-polarised): from 25 s (16 k-points, bands at 10 k-points) to 58 s (100 k-points, bands at 36 k-points) on 16 vCPUs (Intel Xeon), summing to 1.9 min.", "r²SCAN+U+SOC single point with band energies (26 atoms, 16 k-points, bands at 10 k-points): 45 s on 16 vCPUs (Intel Xeon).", "Together these used 3.7 vCPU-hours."]}}